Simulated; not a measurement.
{"formula": "HfO2", "space_group": "Pca2_1", "property": "surface energy and band edges", "of": {"face": "(1 0 0)", "termination": "O, with O at 0.52 Å and Hf at 1.05 Å beneath it as cut"}, "method": {"name": "r²SCAN on a slab, with HSE06 for the band edges that are marked so", "program": "dft", "known_error": "In our tests on ten faces, ionisation energies were on average 0.4 eV off in HSE06 and 0.8 in r²SCAN, and up to 1.1 and 1.7 too low (MgO), and seven faces' affinities 0.3 and 0.4 eV off on average, and up to 0.9 and 1.2; the surface energy is untested."}, "notes": ["The band edges are the crystal's own, and leave out the face's states in the gap.", "The cut parts a slightly buckled plane of atoms, and a face that ends in the whole plane can have very different values.", "The cut breaks 23.6 Hf–O (2.14 to 2.24 Å) bonds per nm², for the two new faces together.", "The slab is bare and stoichiometric. A learned potential (PET-OMat) chose its cut and starting positions, from which r²SCAN relaxed it, with its middle held. A reconstruction may have been missed.", "The values leave out spin–orbit coupling.", "The remaining notes are on the crystal's structure and ground state.", "The gap in r²SCAN is typically 20 to 30% too narrow, by our tests."], "values": {"surface_energy_J_per_m2": 1.7, "ionisation_energy_eV": 7.99, "electron_affinity_eV": 3.05, "ionisation_energy_hse06_eV": 8.75, "electron_affinity_hse06_eV": 2.67, "gap_at_face_eV": 4.29, "filled_surface_states_above_valence_top_eV": 0.4, "empty_surface_states_below_conduction_bottom_eV": 0.26, "tensile_surface_stress_averaged_over_directions_N_per_m": 2.0, "outer_atoms_move_out_from_slab_middle_A": {"O": -0.16}}, "measured": ["Measured on HfO2 (phase not stated): electron affinity 2.5 eV.", "Measured on HfO2 (phase not stated): electron affinity 2.7 eV."], "structure": {"cell": {"a": 5.247, "b": 5.03, "c": 5.059}, "sites": [["Hf", "4a", 0.0325, 0.233, 0], ["O", "4a", 0.133, 0.43, 0.3604], ["O", "4a", 0.2321, 0.9612, 0.7499]], "relaxed_in": "r²SCAN", "starting_structure": "a calculated one from the Materials Project", "slab": {"atoms": 36, "thickness_A": 15.7, "surface_cell": {"a": 5.03, "b": 5.06, "gamma": 90.0}}}, "ground_state": {"method": "r²SCAN", "program": "dft", "energy_above_hull_meV_per_atom": 20, "magnetic_order": "none"}, "notes_on_the_results": {"notes": ["The remaining notes are on the crystal's structure and ground state.", "The crystal lies 20 meV per atom above another structure of this formula, a measured one (COD 1528988) in space group P2_1/c."]}, "run_times": {"this_property": ["The learned potential PET-OMat, first guess at the structure, which DFT may not use (12 atoms): 10 s on 4 vCPUs (AMD EPYC).", "The learned potential PET-OMat, screening and relaxations of candidate slabs, 4 runs (at most 128 atoms): from 27 s (1 face) to 4.0 min (12 faces) on 16 vCPUs (AMD EPYC), summing to 7.8 min.", "r²SCAN relaxation in a fixed cell, 6 runs (cell with vacuum): from 30 s (24 atoms, 16 k-points, 4 steps) to 22 min (96 atoms, 8 k-points, 7 steps) on 16 vCPUs, summing to 36 min.", "r²SCAN single point, 4 runs (cell with vacuum): from 57 s (60 atoms, 6 k-points) to 7.5 min (96 atoms, 8 k-points) on 16 vCPUs (Intel Xeon), summing to 11 min.", "r²SCAN single point, 8 runs: from 14 s (12 atoms, 80 k-points) to 1.8 min (36 atoms, 16 k-points, cell with vacuum) on 4 vCPUs, summing to 6.5 min.", "r²SCAN single point with band energies, 3 runs (cell with vacuum): from 69 s (36 atoms, 16 k-points, bands at 38 k-points) to 29 min (96 atoms, 8 k-points, bands at 18 k-points) on 16 vCPUs, summing to 35 min.", "r²SCAN single point with band energies, 2 runs (12 atoms, bands at 1 k-point): 7 s (36 k-points) and 10 s (54 k-points) on 4 vCPUs (Intel Xeon).", "HSE06 single point with band energies (12 atoms, 36 k-points, bands at 5 k-points): 30 s on 16 vCPUs (AMD EPYC).", "HSE06 single point, 3 runs (cell with vacuum): from 5.7 min (24 atoms, 9 k-points) to 7.4 h (60 atoms, 6 k-points) on 16 vCPUs, summing to 7.6 h.", "Together these used 147 vCPU-hours.", "These runs were for 3 cuts of its faces together."]}}